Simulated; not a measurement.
{"formula": "C12H11ClO", "space_group": "Cc", "property": "Bader charges", "method": {"name": "r²SCAN+rVV10, with Bader's analysis of the density", "program": "our DFT code", "known_error": "In our tests on over 100 crystals, our DFT code's and VASP's mean charges of an element differed by 0.01 e in the median, and by about 0.3 e at most, in perchlorates, where our DFT code's match a calculation with all the electrons."}, "notes": ["Sites are numbered by element in the order of the structure's list, and are given only where an element's atoms differ by 0.05 e or more.", "A Bader charge is not an oxidation state: in a salt it's usually smaller, and in an alloy it also counts how the atoms share the space.", "Our own script averages the atoms' charges, and gives any maximum of the density on a bond between two like atoms of a non-metal or metalloid to those atoms.", "The remaining notes are on the crystal's structure and ground state.", "In a crystal of molecules, the gap in r²SCAN+rVV10 was typically 35 to 45% narrower than by G₀W₀ in our tests."], "values": {"mean_charges_e": {"C": 0.07, "H": 0.05, "O": -1.2, "Cl": -0.26}, "charges_of_unlike_sites_e": {"C1": 0.01, "C2": 0.04, "C3": -0.03, "C4": 0.96, "C5": 0.01, "C6": -0.03, "C7": -0.04, "C8": -0.03, "C9": -0.01, "C10": 0.02, "C11": -0.02, "C12": -0.03, "H1": 0.05, "H2": 0.05, "H3": 0.09, "H4": 0.07, "H5": 0.04, "H6": 0.06, "H7": 0.04, "H8": 0.06, "H9": 0.05, "H10": 0.03, "H11": 0.06}, "mean_basin_volumes_Å3": {"C": 9.4, "H": 6.3, "O": 18.1, "Cl": 29.3}}, "structure": {"cell": {"a": 8.35, "b": 19.537, "c": 6.789, "beta": 123.1}, "sites": [["C", "4a", 0, 0.0045, 0], ["C", "4a", 0.0013, 0.0751, 0.0009], ["C", "4a", 0.0541, 0.1136, 0.5341], ["C", "4a", 0.1495, 0.1784, 0.6001], ["C", "4a", 0.1589, 0.0465, 0.5987], ["C", "4a", 0.1527, 0.4944, 0.2827], ["C", "4a", 0.1584, 0.4234, 0.286], ["C", "4a", 0.205, 0.3451, 0.8142], ["C", "4a", 0.3241, 0.4697, 0.8892], ["C", "4a", 0.331, 0.3871, 0.3935], ["C", "4a", 0.3313, 0.3106, 0.3939], ["C", "4a", 0.3602, 0.3967, 0.9113], ["H", "4a", 0.0178, 0.4784, 0.701], ["H", "4a", 0.0564, 0.2242, 0.5338], ["H", "4a", 0.0272, 0.3939, 0.2078], ["H", "4a", 0.104, 0.3531, 0.6251], ["H", "4a", 0.1234, 0.3513, 0.8959], ["H", "4a", 0.2431, 0.0417, 0.5198], ["H", "4a", 0.1855, 0.2909, 0.2933], ["H", "4a", 0.2611, 0.0414, 0.7889], ["H", "4a", 0.2591, 0.293, 0.8429], ["H", "4a", 0.4091, 0.2903, 0.3191], ["H", "4a", 0.4018, 0.2901, 0.5725], ["O", "4a", 0.3245, 0.1852, 0.7237], ["Cl", "4a", 0.2198, 0.118, 0.1399]], "relaxed_in": "r²SCAN+rVV10", "starting_structure": "a measured one from the Crystallography Open Database"}, "ground_state": {"method": "r²SCAN+rVV10", "program": "our DFT code", "energy_above_hull_meV_per_atom": 169, "magnetic_order": "none"}, "notes_on_the_results": {"notes": ["The remaining notes are on the crystal's structure and ground state.", "Its volume ends 8% smaller than in the measured structure from which it began. The calculation leaves out thermal and zero-point expansion."]}, "run_times": {"this_property": ["Our DFT code, r²SCAN+rVV10 single point with Bader charges (50 atoms, 96 k-points): 35 s on 16 vCPUs (AMD EPYC)."]}}